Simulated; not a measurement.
{"formula": "TaVO5", "space_group": "P2_1/c", "property": "electric field gradients and quadrupole couplings", "method": {"name": "r²SCAN", "program": "dft", "known_error": "In our tests on 74 crystals, 83 quadrupole couplings of various elements lay typically 10% from the measured ones, and within 25% four times in five, though small ones can be far off."}, "notes": ["The gradients are for atoms at rest. Vzz is the tensor's principal value of largest size. A coupling is the size of eQVzz/h, for the isotope's tabulated quadrupole moment Q (Stone, IAEA, INDC(NDS)-0833, 2021). A site's number counts its element's sites in the structure's order.", "Spin–orbit coupling is left out, which can move the gradients at and beside Ta. In our tests it moved some heavy elements' by next to nothing, and Bi's in Bi₂Se₃ by over half.", "The remaining notes are on the crystal's structure and ground state.", "In our tests on thirteen oxides of pentavalent V, the gap in r²SCAN was from 13% narrower than the measured one to 30% wider, and more often wider."], "structure": {"cell": {"a": 13.778, "b": 5.53, "c": 13.901, "beta": 120.34}, "sites": [["Ta", "4e", 0.0587, 0.2472, 0.3578], ["Ta", "4e", 0.4413, 0.7486, 0.7991], ["V", "4e", 0.1544, 0.7406, 0.562], ["V", "4e", 0.3457, 0.2424, 0.9076], ["O", "4e", 0.0054, 0.5197, 0.2604], ["O", "4e", 0.0768, 0.7452, 0.1268], ["O", "4e", 0.1194, 0.5251, 0.9724], ["O", "4e", 0.128, 0.0237, 0.9925], ["O", "4e", 0.2045, 0.248, 0.3654], ["O", "4e", 0.2953, 0.7425, 0.1611], ["O", "4e", 0.3749, 0.522, 0.3669], ["O", "4e", 0.378, 0.0234, 0.3509], ["O", "4e", 0.423, 0.2371, 0.5499], ["O", "4e", 0.4971, 0.0192, 0.757]], "relaxed_in": "r²SCAN", "starting_structure": "a calculated one from the Materials Project"}, "values": {"sites": {"Ta1": {"Vzz_1e21_V_per_m2": 3.11, "asymmetry": 0.59, "isotope": "181Ta", "quadrupole_coupling_size_MHz": 238, "highest_NQR_line_MHz": 49.1}, "Ta2": {"Vzz_1e21_V_per_m2": 3.07, "asymmetry": 0.6, "isotope": "181Ta", "quadrupole_coupling_size_MHz": 235, "highest_NQR_line_MHz": 48.6}, "V1": {"Vzz_1e21_V_per_m2": -0.77, "asymmetry": 0.46, "Vzz_axis": "along b", "isotope": "51V", "quadrupole_coupling_size_MHz": 0.972, "highest_NQR_line_MHz": 0.204}, "V2": {"Vzz_1e21_V_per_m2": -0.78, "asymmetry": 0.46, "Vzz_axis": "along b", "isotope": "51V", "quadrupole_coupling_size_MHz": 0.977, "highest_NQR_line_MHz": 0.205}, "O1": {"Vzz_1e21_V_per_m2": 1.65, "asymmetry": 0.71, "isotope": "17O", "quadrupole_coupling_size_MHz": 1.02, "highest_NQR_line_MHz": 0.283}, "O2": {"Vzz_1e21_V_per_m2": 3.31, "asymmetry": 0.43, "isotope": "17O", "quadrupole_coupling_size_MHz": 2.05, "highest_NQR_line_MHz": 0.594}, "O3": {"Vzz_1e21_V_per_m2": 3.27, "asymmetry": 0.18, "isotope": "17O", "quadrupole_coupling_size_MHz": 2.02, "highest_NQR_line_MHz": 0.603}, "O4": {"Vzz_1e21_V_per_m2": 3.18, "asymmetry": 0.27, "isotope": "17O", "quadrupole_coupling_size_MHz": 1.97, "highest_NQR_line_MHz": 0.582}, "O5": {"Vzz_1e21_V_per_m2": 3.59, "asymmetry": 0.18, "isotope": "17O", "quadrupole_coupling_size_MHz": 2.22, "highest_NQR_line_MHz": 0.662}, "O6": {"Vzz_1e21_V_per_m2": 3.59, "asymmetry": 0.19, "isotope": "17O", "quadrupole_coupling_size_MHz": 2.22, "highest_NQR_line_MHz": 0.661}, "O7": {"Vzz_1e21_V_per_m2": 3.19, "asymmetry": 0.28, "isotope": "17O", "quadrupole_coupling_size_MHz": 1.97, "highest_NQR_line_MHz": 0.583}, "O8": {"Vzz_1e21_V_per_m2": 3.27, "asymmetry": 0.16, "isotope": "17O", "quadrupole_coupling_size_MHz": 2.02, "highest_NQR_line_MHz": 0.603}, "O9": {"Vzz_1e21_V_per_m2": 3.3, "asymmetry": 0.43, "isotope": "17O", "quadrupole_coupling_size_MHz": 2.04, "highest_NQR_line_MHz": 0.592}, "O10": {"Vzz_1e21_V_per_m2": 1.65, "asymmetry": 0.72, "isotope": "17O", "quadrupole_coupling_size_MHz": 1.02, "highest_NQR_line_MHz": 0.283}}}, "ground_state": {"method": "r²SCAN", "program": "dft", "energy_above_hull_meV_per_atom": 0, "magnetic_order": "none"}, "notes_on_the_results": {"notes": ["By Löwdin's projections, V1's d orbitals hold 3.21 electrons, and dxy + dx²−y² − (dxz + dyz)/2 − dz² is −0.03, with z along the axis of Vzz; V2's d orbitals hold 3.21 electrons, and dxy + dx²−y² − (dxz + dyz)/2 − dz² is −0.03, with z along the axis of Vzz. These counts move charge from anions to cations, so they compare only between sites with like neighbours, and to about 0.03 electron. A positive imbalance makes Vzz more positive, but uneven p orbitals, which aren't counted, often outweigh it."]}, "run_times": {"this_property": ["r²SCAN single point with electric field gradients (56 atoms, 40 k-points): 33 s on 16 vCPUs (AMD EPYC).", "r²SCAN single point (56 atoms, 40 k-points): 49 s on 16 vCPUs (AMD EPYC).", "Together these used 22 vCPU-minutes."]}}